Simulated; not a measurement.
{"formula": "CdSbS2Cl", "space_group": "Pnma", "property": "point defect", "of": {"defect": "Sn on Sb's site"}, "method": {"name": "DD-RSH-CAM supercell at one k-point, with the atoms held where r²SCAN left them after a search in PBEsol, and corrected for its size", "program": "VASP 6.6.1, with our DFT code for the band gap and the permittivities, and pydefect 0.10.1 for the correction", "known_error": "Seventeen donors' levels were 0.19 eV from measured ones on average, but the six deeper than 0.1 eV were 0.4 off and the worst 1.7."}, "notes": ["Charges from +1 to −1 were calculated, in a supercell of 60 atoms whose images lie 9.7 Å apart. There, at one mean-value k-point, away from Γ, VASP relaxed nine defect structures with PBEsol, and then, with r²SCAN, the best at each charge that the defect held. A relaxation stops, often at its first step in the second functional, once it is predicted to gain under 4 meV more in the first or 8 meV in the second, and that gain is counted. One that runs out of steps may have up to 50 meV left. The size correction (after Kumagai and Oba) uses a static permittivity of 14 to 63 by axis.", "VASP then ran DD-RSH-CAM on four of the defect's structures and on the perfect cell, with the atoms held. Those are the states that were stable in r²SCAN or might become so, and the hybrid hasn't tested any other charge. The valence-band top is the perfect cell's highest level, moved by r²SCAN's step from its k-point to the true top, and the gap of 2.7 eV is DD-RSH-CAM's by our DFT code. These values leave out spin–orbit coupling, which narrows the ground state's gap by 0.06 eV. DD-RSH-CAM's share of exact exchange falls from 100% at short range to 14% at long range, which is the inverse of the crystal's electronic permittivity, and is half way between at 0.4 Å.", "Only the nearest neighbours are listed, so longer bonds may be left out.", "The remaining notes are on the crystal's structure and ground state.", "The gap in r²SCAN is typically 20 to 30% too narrow, by our tests."], "structure": {"cell": {"a": 9.689, "b": 3.923, "c": 12.589}, "sites": [["Cd", "4c", -0.0029, 0.25, 0.2321], ["Sb", "4c", 0.316, 0.25, 0.9654], ["S", "4c", 0.0516, 0.25, 0.6104], ["S", "4c", 0.2392, 0.25, 0.3324], ["Cl", "4c", 0.431, 0.25, 0.6084]], "relaxed_in": "r²SCAN", "starting_structure": "a measured one from the Crystallography Open Database"}, "values": {"host_band_gap_eV": 2.65, "stable_charges": [1, -1], "further_charges_may_be_stable": true, "transition_levels": [{"charges": "+1/-1", "above_valence_band_eV": 1.05, "below_conduction_band_eV": 1.6}]}, "ground_state": {"method": "r²SCAN", "program": "our DFT code", "energy_above_hull_meV_per_atom": 0, "magnetic_order": "none"}, "notes_on_the_results": {"notes": ["As the Fermi level rises through the gap, the defect's charge goes from +1 to −1. (+1/−1) lies 1.05 eV above the valence-band top and 1.60 eV below the conduction-band bottom. It takes more than one electron at once, but there the charge 0 lies 0.07 eV higher, so near that a negative U isn't shown.", "Counting from the valence-band top, the study from r²SCAN's energies, in HSE06's gap of 2.4 eV, has (+1/−1) at 0.89 eV. That puts (+1/−1) 1.52 eV below HSE06's conduction-band bottom.", "At a charge of −1, it has 5 S at 2.67 to 3.04 Å, where Sb had 5 S at 2.47 to 2.97 Å. At a charge of +1, it has 5 S at 2.40 to 2.60 Å, where Sb had 5 S at 2.47 to 2.97 Å, and lies 0.5 Å off the site."]}, "run_times": {"this_property": ["Our DFT code, r²SCAN DFPT permittivity and Born charges with their ground state (20 atoms, 40 k-points, further k-points of its own for the field's response): 80 s on 16 vCPUs (AMD EPYC).", "Our DFT code, RPA@r²SCAN dielectric matrix at one q-point with its ground state (20 atoms, 2 k-points, 1,996 empty bands, 150 eV screening cutoff): 91 s on 16 vCPUs (AMD EPYC).", "Our DFT code, DD-RSH-CAM single point (20 atoms, 24 k-points): 2.2 min on 32 vCPUs (Intel Xeon).", "Our DFT code, DD-RSH-CAM's screened stand-in single point with band energies (20 atoms, 24 k-points, bands at 3 k-points): 2.2 min on 32 vCPUs (AMD EPYC).", "Our DFT code, r²SCAN single point, 2 runs (20 atoms): 15 s (20 k-points) and 27 s (84 k-points) on 4 vCPUs (AMD EPYC).", "Our DFT code, HSE06 single point with band energies (20 atoms, 24 k-points, bands at 3 k-points): 2.1 min on 32 vCPUs (AMD EPYC).", "Our DFT code, r²SCAN single point with band energies (20 atoms, 48 k-points, bands at 4 k-points): 20 s on 4 vCPUs (AMD EPYC).", "Our DFT code, r²SCAN DFPT Γ-point phonons, permittivity and Born charges with their ground state (20 atoms, 40 k-points, further k-points of its own for the field's response): 2.2 min on 16 vCPUs (AMD EPYC).", "pydefect, finite-size charge corrections, 17 runs: 2 to 4 s each on 4 vCPUs (AMD EPYC), summing to 46 s.", "Its runs, timed or not, include those on the perfect crystal, and the semilocal search for the defect's structures."]}}